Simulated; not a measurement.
{"material": "amorphous Nb₀.₆Zr₀.₄O₂.₃ on GaN", "family": "amorphous insulators on GaN and silicon carbide", "design": {"channel": "GaN", "host": "Nb", "guest": "Zr", "share": 0.4, "nitrogen": 0}, "what": "one cell of amorphous Nb₀.₆Zr₀.₄O₂.₃", "formula": "Nb18Zr12O69", "method": "Quenched from the melt with the learned potential PET-MAD, which also gave the vibrations, and relaxed with its cell in r²SCAN (our DFT code). The gap with vibrations is from one snapshot, so its difference from the gap at rest is noisy. A gap is at Γ. It passes over one filled level for every 20 anions, and up to as many empty ones that are spread over fewer than ten atoms. The number of empty levels that are passed over is 3 in r²SCAN, 3 in HSE06, and in dielectric-dependent PBE0 3 at rest and 0 in the snapshot. So those four gaps may not all end on the same level. With no empty level passed over in each, and the same filled ones, the gaps would be 3.40, 4.43, 5.15 and 4.77 eV. Our DFT code is version 0.2.0, and VASP is version 6.6.1, in our patched build r10. PET-MAD gives forces in two ways, as the gradient of its energy and by a quicker direct prediction, which needn't agree with it. This cell was quenched with the gradient, and the glasses in the method's own check against measurements with the direct forces. The optical permittivity is from r²SCAN in VASP.", "check_against_measurements": {"summary": "Barriers for holes were compared with 18 photoemission values from three groups, mostly of simple oxides on GaN. A change of insulator within one group's values was 0.63 eV off, against 1.03 eV for predicting no change, but among the metal oxides alone it was hardly better than predicting no change. Barriers for electrons failed the same check (1.6 eV off, no better than no change), and oxynitrides, the interface's own dipole and the other properties are unchecked.", "properties": {"barrier for holes": {"bar": "missed, with an error in a change of 0.63 eV, where 0.5 was allowed and predicting no change gives 1.03", "least_change_taken_as_resolved": "0.65 eV"}}, "failed": {"barrier for electrons": "an error in a change of 1.63 eV, against a bar of 0.50 and 1.60 for predicting no change"}}, "known_limit": "Against 12 measured cases on GaN and SiC, ten of this method's conduction edges were within about 0.8 eV, as often high as low. MgO's was about 3 eV too low, and that of an oxide of Al and Ti 1.5 eV too high. So a change in the barrier for electrons between insulators was no better than predicting none.", "caveats": ["By our own rule, a cell is partly crystallised if its cations' strongest Bragg peak is over half a perfect crystal's. Glassy ones have 0.15 to 0.4 of it, and some lie between.", "The hybrid's gaps of these glasses can miss those of real films by about 2 eV either way. Silica's is 9.9 eV against a measured 8.9 (Afanas'ev and Stesmans, 2000), and MgO's barriers on GaN are 2.3 eV for holes and 0.1 for electrons, against a measured 1.2 and 2.8 (Supardan and colleagues, 2019)."], "quench_ps": 14.1, "partly_crystallised": false, "density_g_cm3": 3.935, "optical_permittivity_zz": 4.074, "gap_ev": {"r2scan": 3.779, "hse06": 4.832, "dielectric_dependent_pbe0": 5.557, "dielectric_dependent_pbe0_with_vibrations": 4.765}, "cations": {"Nb": {"anions_around": 5.5, "median_bond_angstrom": 1.939}, "Zr": {"anions_around": 5.333, "median_bond_angstrom": 2.083}}, "largest_force_left_ev_angstrom": 0.05, "structure_from_learned_potential": {"lattice_angstrom": [[11.775, 0.0, 0.0], [0.0, 11.775, 0.0], [0.0, 0.0, 11.775]], "sites_fractional": [["Nb", 0.1931, 0.603, 0.7952], ["O", 0.7177, 0.7652, 0.4005], ["O", 0.9292, 0.2817, 0.8038], ["O", 0.854, 0.5098, 0.8457], ["Nb", 0.9377, 0.5333, 0.2223], ["Zr", 0.034, 0.86, 0.5359], ["Zr", 0.8076, 0.6334, 0.5], ["Nb", 0.2364, 0.5565, 0.0987], ["O", 0.0113, 0.4804, 0.3883], ["O", 0.3672, 0.9571, 0.6404], ["O", 0.1871, 0.9139, 0.5105], ["Zr", 0.9338, 0.4316, 0.7101], ["O", 0.8783, 0.6502, 0.3217], ["O", 0.4792, 0.3655, 0.8593], ["O", 0.987, 0.2705, 0.0464], ["Zr", 0.5726, 0.8611, 0.3554], ["Zr", 0.3453, 0.719, 0.2974], ["O", 0.4346, 0.3882, 0.4006], ["Nb", 0.5341, 0.5349, 0.3682], ["O", 0.3421, 0.5502, 0.241], ["O", 0.6359, 0.9204, 0.0043], ["O", 0.0849, 0.5546, 0.1708], ["O", 0.6297, 0.9281, 0.5177], ["O", 0.1421, 0.7596, 0.7967], ["O", 0.4151, 0.8629, 0.212], ["Nb", 0.0617, 0.3297, 0.4446], ["O", 0.2395, 0.6334, 0.6194], ["O", 0.5199, 0.7512, 0.6391], ["Zr", 0.8393, 0.8309, 0.3015], ["Nb", 0.091, 0.9083, 0.8257], ["Nb", 0.0292, 0.2172, 0.9044], ["O", 0.8401, 0.4978, 0.595], ["O", 0.5543, 0.463, 0.2322], ["O", 0.1455, 0.9028, 0.0147], ["Nb", 0.3384, 0.9703, 0.4804], ["Nb", 0.449, 0.5369, 0.8633], ["O", 0.3771, 0.1374, 0.5036], ["Nb", 0.6737, 0.0371, 0.0996], ["O", 0.3156, 0.0446, 0.1063], ["O", 0.7851, 0.1552, 0.1901], ["Nb", 0.4106, 0.6403, 0.6209], ["O", 0.5485, 0.939, 0.7623], ["O", 0.4026, 0.8268, 0.4389], ["O", 0.175, 0.2569, 0.8604], ["O", 0.2036, 0.4262, 0.4658], ["O", 0.8901, 0.3843, 0.2135], ["Zr", 0.5887, 0.295, 0.9771], ["O", 0.0209, 0.0617, 0.9071], ["O", 0.5263, 0.6897, 0.3084], ["O", 0.0109, 0.9266, 0.6896], ["O", 0.1656, 0.591, 0.9525], ["O", 0.41, 0.1415, 0.8266], ["Zr", 0.136, 0.5889, 0.4821], ["O", 0.2683, 0.0102, 0.334], ["O", 0.9952, 0.691, 0.5291], ["Zr", 0.3125, 0.8787, 0.0673], ["Nb", 0.7594, 0.5553, 0.9574], ["O", 0.3602, 0.6635, 0.7955], ["O", 0.9562, 0.8568, 0.9233], ["O", 0.8364, 0.9844, 0.044], ["O", 0.753, 0.7149, 0.9389], ["O", 0.3275, 0.313, 0.6315], ["O", 0.4067, 0.6015, 0.4644], ["O", 0.4821, 0.0112, 0.3706], ["O", 0.074, 0.5248, 0.7202], ["O", 0.0111, 0.078, 0.1612], ["Zr", 0.3996, 0.3773, 0.2126], ["O", 0.9741, 0.2331, 0.3458], ["Nb", 0.6491, 0.8569, 0.6523], ["Nb", 0.3862, 0.073, 0.2452], ["O", 0.0045, 0.3231, 0.5863], ["Nb", 0.401, 0.9854, 0.7951], ["O", 0.6681, 0.5368, 0.4438], ["Nb", 0.9236, 0.2172, 0.1941], ["O", 0.7492, 0.7304, 0.6218], ["O", 0.9633, 0.8333, 0.1755], ["O", 0.389, 0.8844, 0.9215], ["Zr", 0.7802, 0.8753, 0.9131], ["O", 0.387, 0.5559, 0.0059], ["O", 0.2882, 0.4638, 0.8145], ["Zr", 0.3291, 0.2944, 0.7948], ["O", 0.3521, 0.2262, 0.2867], ["O", 0.6683, 0.1493, 0.9816], ["O", 0.256, 0.4008, 0.1132], ["O", 0.2618, 0.7228, 0.138], ["O", 0.5401, 0.0747, 0.1708], ["O", 0.7026, 0.41, 0.0092], ["O", 0.8506, 0.5761, 0.0935], ["Nb", 0.9963, 0.9438, 0.0716], ["O", 0.9262, 0.9088, 0.419], ["O", 0.701, 0.9196, 0.2433], ["Nb", 0.3263, 0.2818, 0.4746], ["O", 0.7633, 0.9155, 0.7524], ["O", 0.4771, 0.2914, 0.0928], ["O", 0.193, 0.6968, 0.3777], ["O", 0.2225, 0.9873, 0.8041], ["O", 0.4784, 0.519, 0.6827], ["O", 0.1798, 0.2194, 0.4425], ["O", 0.5998, 0.5681, 0.8919]]}, "structure_after_r2scan": {"lattice_angstrom": [[11.649, -0.018, -0.069], [-0.018, 11.737, 0.041], [-0.069, 0.041, 11.949]], "sites_fractional": [["Nb", 0.1925, 0.6018, 0.7939], ["O", 0.7198, 0.7682, 0.4003], ["O", 0.9274, 0.2796, 0.8028], ["O", 0.8586, 0.5108, 0.8465], ["Nb", 0.9395, 0.5379, 0.2211], ["Zr", 0.0322, 0.8608, 0.5389], ["Zr", 0.8116, 0.6354, 0.4979], ["Nb", 0.2378, 0.5579, 0.0952], ["O", 0.0103, 0.481, 0.3881], ["O", 0.3704, 0.9494, 0.6393], ["O", 0.1866, 0.9115, 0.5135], ["Zr", 0.9305, 0.4297, 0.7096], ["O", 0.8798, 0.6526, 0.3212], ["O", 0.4779, 0.362, 0.8645], ["O", 0.9888, 0.2717, 0.0433], ["Zr", 0.573, 0.8631, 0.3593], ["Zr", 0.3446, 0.7204, 0.2957], ["O", 0.4342, 0.3876, 0.4012], ["Nb", 0.5334, 0.5358, 0.3698], ["O", 0.3448, 0.5513, 0.2411], ["O", 0.6312, 0.9192, 0.0106], ["O", 0.0876, 0.5565, 0.1706], ["O", 0.6284, 0.9288, 0.5191], ["O", 0.1338, 0.7553, 0.7956], ["O", 0.4114, 0.8676, 0.2138], ["Nb", 0.0582, 0.3286, 0.4447], ["O", 0.2389, 0.6292, 0.6201], ["O", 0.5261, 0.7463, 0.6377], ["Zr", 0.8415, 0.8326, 0.3004], ["Nb", 0.085, 0.9064, 0.825], ["Nb", 0.0296, 0.2175, 0.9036], ["O", 0.8375, 0.5016, 0.597], ["O", 0.5564, 0.4633, 0.2375], ["O", 0.1426, 0.9001, 0.0117], ["Nb", 0.3397, 0.9691, 0.4823], ["Nb", 0.4489, 0.5352, 0.8641], ["O", 0.3774, 0.136, 0.5063], ["Nb", 0.6699, 0.0374, 0.1032], ["O", 0.3082, 0.0455, 0.1095], ["O", 0.7849, 0.1581, 0.1848], ["Nb", 0.4125, 0.6371, 0.6219], ["O", 0.5497, 0.9272, 0.7678], ["O", 0.4035, 0.8261, 0.4376], ["O", 0.1761, 0.2563, 0.8582], ["O", 0.203, 0.4238, 0.464], ["O", 0.8932, 0.3884, 0.2083], ["Zr", 0.593, 0.3018, 0.9834], ["O", 0.0216, 0.0612, 0.905], ["O", 0.5253, 0.6919, 0.3107], ["O", 0.0069, 0.9282, 0.6895], ["O", 0.1662, 0.5872, 0.9506], ["O", 0.4105, 0.1362, 0.8179], ["Zr", 0.1381, 0.5883, 0.4803], ["O", 0.265, 0.0074, 0.3375], ["O", 0.9979, 0.6901, 0.5278], ["Zr", 0.3111, 0.8813, 0.0667], ["Nb", 0.7657, 0.5576, 0.9572], ["O", 0.3607, 0.6636, 0.7938], ["O", 0.95, 0.8578, 0.9223], ["O", 0.8335, 0.9871, 0.0404], ["O", 0.7478, 0.7166, 0.9302], ["O", 0.3299, 0.3137, 0.6305], ["O", 0.4069, 0.5993, 0.468], ["O", 0.481, 0.0137, 0.3728], ["O", 0.0734, 0.5206, 0.7218], ["O", 0.0105, 0.0788, 0.1559], ["Zr", 0.4002, 0.3761, 0.2156], ["O", 0.9762, 0.2345, 0.3392], ["Nb", 0.6529, 0.8565, 0.6513], ["Nb", 0.3813, 0.0709, 0.2477], ["O", 0.9986, 0.3243, 0.5831], ["Nb", 0.4016, 0.9793, 0.7934], ["O", 0.6691, 0.54, 0.4443], ["Nb", 0.9253, 0.22, 0.1891], ["O", 0.7599, 0.7382, 0.6169], ["O", 0.9616, 0.8345, 0.1736], ["O", 0.39, 0.8863, 0.925], ["Zr", 0.7718, 0.8794, 0.9115], ["O", 0.3888, 0.556, 0.0047], ["O", 0.2892, 0.4618, 0.8132], ["Zr", 0.331, 0.291, 0.7921], ["O", 0.3496, 0.2248, 0.2891], ["O", 0.6611, 0.1505, 0.9858], ["O", 0.2573, 0.402, 0.1145], ["O", 0.263, 0.7226, 0.1361], ["O", 0.536, 0.0747, 0.1726], ["O", 0.714, 0.4131, 0.015], ["O", 0.8545, 0.5863, 0.0933], ["Nb", 0.9939, 0.9442, 0.0691], ["O", 0.9287, 0.9094, 0.4178], ["O", 0.701, 0.9228, 0.2449], ["Nb", 0.3261, 0.2813, 0.4767], ["O", 0.7642, 0.9215, 0.7515], ["O", 0.4828, 0.2945, 0.099], ["O", 0.1933, 0.6962, 0.3755], ["O", 0.222, 0.9789, 0.8029], ["O", 0.4797, 0.5159, 0.686], ["O", 0.1776, 0.2174, 0.4474], ["O", 0.6017, 0.5606, 0.8941]]}, "run_times": ["r²SCAN and HSE06 on the channel's crystal in our DFT code (4 atoms): 11 s on 16 vCPUs (Intel Xeon).", "melt and quench of the insulator on the channel with PET-MAD, 10 runs (276 atoms): 976 to 2,521 s each on 16 vCPUs (AMD EPYC, Intel Xeon).", "r²SCAN relaxation of the stack in our DFT code, 10 runs (366 atoms): 465 to 1,116 s each on 16 vCPUs (Intel Xeon).", "melt, quench and vibrations of the glass with PET-MAD, on its energy's gradient, 6 runs (99 atoms): 1,923 to 4,288 s each on 4 vCPUs (AMD EPYC, Intel Xeon).", "r²SCAN relaxation of the glass in our DFT code, 6 runs (99 atoms): 137 to 793 s each on 16 vCPUs (AMD EPYC).", "levels of the glass in our DFT code, once with HSE06 and twice with dielectric-dependent PBE0, 6 runs (99 atoms): 227 to 463 s each on 16 vCPUs (AMD EPYC)."]}